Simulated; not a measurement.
{"material": "amorphous SiO₂/largely crystalline HfO₂ with an oxide layer of Ga, at 10.9×10¹⁴ cations/cm²", "family": "thinner and thicker dipole layers between amorphous silica and largely crystalline hafnia", "design": {"dopant": "Ga", "codopant": null, "share": 50, "cations": 12}, "added_cations_1e14_per_cm2": {"Ga": 10.88}, "method": "Learned potentials made this structure. NEP89 quenched the two films, and PET-MAD relaxed them, and then, with every mass set to 25 u, melted the middle of the stack at 5000 K, held it at 3200 K for 4.5 ps, cooled it to 1400 K in 9 ps and then to 100 K, and relaxed it. r²SCAN at 500 eV (PAW, Γ point, dipole correction) then relaxed it for up to 12 steps, towards 0.12 eV/Å. Atoms tagged 0 stayed where the potentials put them, and those tagged 2 moved as one body. The undoped stacks' and crystalline oxides' values were calculated beforehand in the DFT code, with the same PAW files. A threshold shift is the vacuum step of a blank, which is the same stack with a layer of HfO₂, less this stack's. The blank's layer has as many cations as this one. What HSE06 adds to the blank is taken from a blank with eight. No cell was tested for whether bonds still join the silica to the hafnia.", "check_against_measurements": "At this dose the method failed its check. With La, Al and Y, mean shifts from the blank were 0.37 V off, where predicting no shift gives 0.29, though the three came out in the measured order. From the stack with no layer, which wasn't the check's zero, they were 0.20 V off. The measured values were interpolated or scaled from other doses, and the other elements and quantities are unchecked at this one. No measured shift was compared for Ga.", "limits": "There is no silicon channel, gate metal or fixed charge, and the layer was put at the interface by hand. The potentials have no explicit long-range electrostatics. PET-MAD's energies favour large dipoles more than r²SCAN's do, so it probably exaggerates differences between layers. The slab's free faces can set its gap. The melt's height is fixed by an assumed volume for each oxide, which the added thickness mostly repeats.", "note": "This is one small glass. Its step scatters from glass to glass by 0.6 to 1.2 V, depending on the layer, so only the mean of many is a prediction. A state's shares are as the DFT code divides it among the atoms, and another division would give other shares.", "zero_of_the_shifts": "The blank only adds HfO₂ to HfO₂, which should shift nothing, yet its vacuum step lies 0.41 ± 0.05 V from that of the stack with no layer, for an unknown cause. So the zero of these shifts is unsure by about that much, and those from the blank were mostly more negative than the measured ones.", "threshold_shift_of_all_cells_V": {"mean": 0.132, "standard_error": 0.076, "cells": 128, "mean_from_the_stack_with_no_layer": 0.542}, "r2SCAN": {"vacuum_step_hafnia_less_silica_eV": -0.97, "slab_gap_eV": 3.183, "highest_filled_state_shares": {"O": 0.94, "Si": 0.0, "Hf": 0.01, "Ga": 0.05}, "lowest_empty_state_shares": {"O": 0.54, "Si": 0.01, "Hf": 0.05, "Ga": 0.4}, "threshold_shift_V": -0.686, "largest_force_left_eV_per_angstrom": 0.111, "dopants": {"Ga": {"effective_coordination_number": 4.1, "oxygen_bond_angstrom": 1.881, "share_of_its_oxygens_on_Si": 0.1, "share_of_its_oxygens_on_Hf": 0.72}}, "Si_O_Si_bridges": 46, "oxygens_on_one_Si": 4, "O_O_bonds": 0}, "structure_from_the_learned_potentials": {"cell_angstrom": [10.5, 10.5, 30.0], "elements": "O Si O O Si O O O O O O O Si Si O O Si Si O O Si O O O O O O Si Si O Si Si O Si Si Si O Si O O O Si Si O O O O O Si Si O O Si Si O O O O O O Si O O O O Si O O O O Si O O O O Hf O O Hf O O O O O O O Hf O O O O O O Hf O O O O Hf O O O Hf Hf O O Hf Hf O O O O O O O O Hf O Hf O Hf Hf O Hf O Hf O Hf O Hf Hf O Hf O O Hf O Hf Hf O O Hf O Hf Ga Ga O Ga Ga O O O O Ga O O O O O Ga O O O O O Ga O Ga Ga Ga O O Ga Ga", "tags": "111010100010011100000100100111111011000101011111000100100001010010110010122222112211112221212122112212111122211111121222122221212111212122211211111111111111111111111111111111", "positions_angstrom": [[2.6, 5.142, 10.533], [1.829, 7.798, 12.103], [10.436, 1.565, 10.846], [10.174, 3.996, 5.433], [5.01, 0.265, 11.505], [6.128, 1.006, 5.911], [5.743, 1.248, 10.447], [4.032, 7.667, 8.534], [0.287, 7.834, 7.749], [8.171, 8.088, 8.098], [6.058, 10.036, 12.481], [9.475, 1.37, 5.824], [5.433, 10.312, 6.805], [3.186, 3.895, 9.67], [9.818, 8.565, 10.07], [8.884, 10.25, 11.866], [9.619, 8.668, 8.499], [2.504, 10.096, 7.067], [2.319, 4.42, 5.812], [2.261, 8.677, 6.265], [0.765, 8.012, 6.204], [6.901, 6.899, 10.197], [1.303, 0.606, 6.694], [10.314, 9.224, 5.594], [8.418, 7.656, 12.144], [5.412, 8.695, 6.488], [7.575, 3.194, 5.735], [2.215, 4.822, 12.088], [7.606, 3.699, 12.734], [4.49, 3.458, 10.537], [7.292, 6.519, 11.743], [8.877, 1.222, 11.135], [10.212, 4.073, 9.992], [4.936, 7.294, 7.23], [4.56, 3.058, 12.129], [0.682, 2.972, 10.673], [6.409, 2.52, 8.037], [6.594, 1.3, 9.098], [6.242, 6.45, 7.677], [2.028, 2.742, 9.772], [8.523, 5.543, 8.657], [9.489, 8.755, 11.632], [10.264, 0.127, 6.478], [8.106, 1.214, 9.7], [1.084, 3.655, 12.098], [9.593, 6.055, 16.126], [0.022, 1.211, 14.989], [5.985, 3.379, 12.825], [9.132, 2.937, 6.142], [0.816, 5.0, 6.065], [6.099, 10.469, 8.288], [4.234, 9.629, 10.628], [6.217, 2.586, 6.412], [9.75, 4.507, 8.531], [2.292, 7.937, 10.557], [9.269, 3.171, 7.746], [0.504, 5.069, 7.663], [4.152, 6.164, 6.354], [0.719, 6.55, 5.501], [7.831, 4.978, 11.737], [3.755, 4.588, 6.584], [3.492, 4.112, 12.866], [2.544, 9.824, 8.659], [3.454, 4.271, 8.148], [2.925, 8.467, 13.072], [7.463, 6.754, 8.67], [4.169, 1.46, 12.31], [8.269, 2.353, 12.11], [3.888, 0.28, 6.664], [4.923, 3.544, 6.086], [3.327, 8.744, 9.596], [9.679, 10.195, 7.941], [8.787, 3.815, 17.617], [2.724, 2.446, 22.547], [10.499, 2.438, 22.742], [4.129, 7.687, 23.037], [2.757, 0.689, 24.498], [8.008, 0.689, 24.498], [7.791, 6.147, 20.431], [1.73, 6.245, 12.657], [10.492, 5.934, 22.746], [8.002, 4.188, 24.513], [9.161, 7.649, 20.956], [3.876, 4.265, 20.842], [9.011, 4.498, 20.673], [1.295, 4.325, 20.533], [9.376, 4.184, 23.037], [2.753, 4.186, 24.508], [0.318, 0.683, 24.557], [1.412, 0.522, 20.435], [2.716, 5.932, 22.55], [1.654, 4.61, 16.044], [7.966, 5.932, 22.552], [2.537, 9.318, 20.405], [7.975, 2.448, 22.552], [10.499, 9.432, 22.738], [7.383, 7.875, 14.853], [6.826, 2.75, 16.146], [1.466, 2.437, 24.129], [8.005, 7.685, 24.502], [6.546, 0.074, 19.698], [5.564, 7.692, 24.567], [3.302, 8.268, 14.94], [4.772, 4.195, 18.986], [5.099, 0.732, 17.125], [6.174, 5.612, 19.351], [4.129, 4.188, 23.037], [6.717, 2.44, 24.134], [5.245, 9.437, 22.745], [4.588, 4.072, 16.953], [6.598, 7.863, 20.485], [9.766, 9.009, 16.316], [3.292, 2.442, 15.411], [9.173, 9.183, 18.919], [4.027, 9.367, 18.942], [0.314, 7.686, 24.562], [5.133, 7.58, 19.172], [5.568, 0.688, 24.56], [9.38, 7.683, 23.034], [5.562, 4.188, 24.566], [10.374, 0.451, 19.027], [4.134, 0.69, 23.033], [2.753, 7.685, 24.504], [6.712, 5.937, 24.137], [5.25, 2.441, 22.744], [4.868, 0.846, 19.208], [5.242, 5.94, 22.751], [8.325, 7.462, 16.727], [2.723, 9.436, 22.549], [2.453, 5.969, 20.443], [7.953, 9.507, 20.477], [7.427, 10.456, 15.378], [1.465, 9.433, 24.129], [0.363, 2.479, 19.233], [7.975, 9.436, 22.55], [10.16, 4.322, 19.111], [0.311, 4.184, 24.563], [9.386, 0.684, 23.032], [6.715, 9.437, 24.131], [8.765, 6.57, 18.664], [1.334, 7.628, 20.708], [1.461, 5.932, 24.133], [3.898, 7.641, 20.881], [2.16, 2.438, 20.482], [0.852, 6.078, 16.644], [7.588, 2.367, 17.815], [6.132, 2.63, 18.937], [9.233, 0.329, 15.914], [3.376, 4.596, 15.659], [6.424, 8.317, 17.598], [2.392, 9.97, 15.542], [8.218, 4.107, 14.148], [3.848, 0.664, 20.924], [8.092, 4.366, 15.926], [1.098, 0.65, 17.372], [3.706, 6.069, 18.807], [6.087, 6.599, 12.828], [9.246, 0.528, 20.825], [3.472, 2.462, 18.978], [6.063, 9.789, 16.548], [5.101, 9.113, 15.086], [1.14, 9.024, 18.718], [0.398, 8.51, 12.384], [4.217, 6.267, 15.082], [8.773, 0.995, 17.661], [6.717, 9.36, 13.978], [0.793, 6.035, 18.607], [10.363, 7.692, 19.417], [6.091, 6.452, 14.669], [1.126, 9.276, 16.818], [6.974, 5.813, 16.181], [1.825, 7.583, 16.239], [1.739, 1.289, 15.688], [4.997, 2.364, 16.218]]}, "structure_after_r2SCAN": {"cell_angstrom": [10.5, 10.5, 30.0], "elements": "O Si O O Si O O O O O O O Si Si O O Si Si O O Si O O O O O O Si Si O Si Si O Si Si Si O Si O O O Si Si O O O O O Si Si O O Si Si O O O O O O Si O O O O Si O O O O Si O O O O Hf O O Hf O O O O O O O Hf O O O O O O Hf O O O O Hf O O O Hf Hf O O Hf Hf O O O O O O O O Hf O Hf O Hf Hf O Hf O Hf O Hf O Hf Hf O Hf O O Hf O Hf Hf O O Hf O Hf Ga Ga O Ga Ga O O O O Ga O O O O O Ga O O O O O Ga O Ga Ga Ga O O Ga Ga", "tags": "111010100010011100000100100111111011000101011111000100100001010010110010122222112211112221212122112212111122211111121222122221212111212122211211111111111111111111111111111111", "positions_angstrom": [[2.521, 5.187, 10.501], [1.818, 7.863, 12.057], [10.397, 1.59, 10.925], [10.174, 3.996, 5.433], [4.916, 0.381, 11.413], [6.128, 1.006, 5.911], [5.606, 1.369, 10.34], [4.032, 7.667, 8.534], [0.287, 7.834, 7.749], [8.171, 8.088, 8.098], [6.048, 10.203, 12.316], [9.475, 1.37, 5.824], [5.433, 10.312, 6.805], [3.152, 3.936, 9.671], [9.808, 8.603, 10.07], [8.847, 10.218, 11.92], [9.619, 8.668, 8.499], [2.504, 10.096, 7.067], [2.319, 4.42, 5.812], [2.261, 8.677, 6.265], [0.765, 8.012, 6.204], [6.878, 6.937, 10.166], [1.303, 0.606, 6.694], [10.314, 9.224, 5.594], [8.471, 7.55, 12.093], [5.412, 8.695, 6.488], [7.575, 3.194, 5.735], [2.174, 4.904, 12.066], [7.56, 3.724, 12.689], [4.467, 3.596, 10.563], [7.281, 6.492, 11.68], [8.843, 1.201, 11.199], [10.204, 4.067, 9.994], [4.936, 7.294, 7.23], [4.518, 3.154, 12.134], [0.667, 2.982, 10.709], [6.409, 2.52, 8.037], [6.594, 1.3, 9.098], [6.242, 6.45, 7.677], [2.022, 2.753, 9.816], [8.523, 5.543, 8.657], [9.467, 8.73, 11.634], [10.264, 0.127, 6.478], [8.066, 1.165, 9.766], [1.074, 3.71, 12.114], [9.508, 6.376, 15.915], [-0.094, 1.536, 14.693], [5.94, 3.411, 12.857], [9.132, 2.937, 6.142], [0.816, 5.0, 6.065], [6.099, 10.469, 8.288], [4.19, 9.674, 10.598], [6.217, 2.586, 6.412], [9.75, 4.507, 8.531], [2.26, 7.937, 10.507], [9.269, 3.171, 7.746], [0.504, 5.069, 7.663], [4.152, 6.164, 6.354], [0.719, 6.55, 5.501], [7.738, 4.926, 11.594], [3.755, 4.588, 6.584], [3.477, 4.257, 12.872], [2.544, 9.824, 8.659], [3.454, 4.271, 8.148], [2.922, 8.63, 12.933], [7.463, 6.754, 8.67], [4.08, 1.561, 12.252], [8.182, 2.318, 12.154], [3.888, 0.28, 6.664], [4.923, 3.544, 6.086], [3.319, 8.745, 9.581], [9.679, 10.195, 7.941], [8.654, 4.117, 17.426], [2.543, 2.792, 22.27], [10.317, 2.783, 22.465], [3.947, 8.033, 22.76], [2.575, 1.035, 24.221], [7.827, 1.035, 24.221], [7.638, 6.471, 20.173], [1.736, 6.331, 12.652], [10.311, 6.28, 22.469], [7.821, 4.534, 24.236], [9.005, 7.99, 20.685], [3.71, 4.611, 20.563], [8.858, 4.825, 20.429], [1.139, 4.664, 20.289], [9.194, 4.53, 22.76], [2.571, 4.532, 24.23], [0.136, 1.028, 24.28], [1.27, 0.863, 20.17], [2.535, 6.278, 22.273], [1.547, 4.928, 15.75], [7.784, 6.278, 22.275], [2.395, 9.666, 20.129], [7.794, 2.794, 22.274], [10.318, 9.778, 22.461], [7.293, 8.15, 14.654], [6.699, 3.059, 15.928], [1.285, 2.783, 23.852], [7.824, 8.031, 24.226], [6.43, 0.389, 19.322], [5.383, 8.038, 24.29], [3.242, 8.571, 14.808], [4.612, 4.539, 18.704], [4.96, 1.06, 16.878], [6.022, 5.938, 19.113], [3.947, 4.534, 22.76], [6.536, 2.786, 23.857], [5.064, 9.782, 22.468], [4.465, 4.382, 16.669], [6.454, 8.193, 20.232], [9.662, 9.337, 16.041], [3.163, 2.717, 15.174], [9.024, 9.482, 18.627], [3.895, 9.702, 18.673], [0.133, 8.031, 24.285], [4.996, 7.901, 18.926], [5.387, 1.034, 24.282], [9.199, 8.029, 22.757], [5.38, 4.534, 24.289], [10.236, 0.79, 18.766], [3.953, 1.036, 22.756], [2.572, 8.031, 24.227], [6.531, 6.283, 23.86], [5.068, 2.787, 22.467], [4.731, 1.192, 18.948], [5.06, 6.286, 22.474], [8.255, 7.791, 16.517], [2.542, 9.781, 22.272], [2.299, 6.306, 20.162], [7.802, 9.835, 20.191], [7.338, 10.777, 15.211], [1.284, 9.778, 23.852], [0.233, 2.811, 18.971], [7.794, 9.781, 22.273], [10.026, 4.657, 18.888], [0.13, 4.53, 24.286], [9.204, 1.03, 22.755], [6.534, 9.783, 23.854], [8.652, 6.859, 18.429], [1.187, 7.972, 20.454], [1.28, 6.278, 23.856], [3.743, 7.973, 20.604], [2.011, 2.785, 20.209], [0.774, 6.386, 16.411], [7.436, 2.68, 17.595], [5.981, 2.974, 18.707], [9.15, 0.685, 15.684], [3.264, 4.875, 15.356], [6.322, 8.611, 17.376], [2.263, 10.281, 15.273], [8.262, 4.248, 14.017], [3.707, 0.997, 20.65], [8.02, 4.666, 15.738], [0.932, 0.979, 17.079], [3.564, 6.401, 18.523], [6.064, 6.596, 12.728], [9.084, 0.851, 20.535], [3.323, 2.804, 18.706], [5.988, 10.133, 16.402], [5.024, 9.428, 14.946], [1.005, 9.375, 18.466], [0.388, 8.546, 12.372], [4.121, 6.585, 14.91], [8.648, 1.332, 17.419], [6.654, 9.663, 13.862], [0.686, 6.355, 18.369], [10.233, 8.027, 19.17], [5.986, 6.733, 14.536], [1.004, 9.603, 16.56], [6.905, 6.102, 16.006], [1.746, 7.902, 16.068], [1.619, 1.592, 15.398], [4.877, 2.674, 15.952]]}, "run_times": ["melt and quench of 2 cells with the learned potential PET-MAD, 64 runs (174 atoms): 2,351 to 6,699 s each on 4 vCPUs (AMD EPYC, Intel Xeon).", "r²SCAN relaxation, 128 runs (174 atoms): 99 to 1,350 s each on 16 vCPUs (AMD EPYC, Intel Xeon).", "HSE06 single point, 4 runs (174 atoms): 418 to 975 s each on 16 vCPUs (AMD EPYC, Intel Xeon)."]}